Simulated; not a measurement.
{"formula": "LiCe2CuO2Te2", "space_group": "P-4m2", "property": "relaxed structure and formation energy", "method": {"name": "r²SCAN", "program": "dft", "known_error": "On compounds other than oxides and halides in our tests, it missed measured formation enthalpies by 0.06 eV per atom and volumes by 1.6% on average. Its competing phases and elements may have used any of our builds. Put on one zero, their energies agreed within 0.13 meV per atom in nine of ten, but about one magnetic run in fifty ended in another state."}, "notes": ["A learned potential took the relaxation's first steps, and DFT finished it. No distortion of lower symmetry was looked for, except any that an order of spins or orbitals brings, so the crystal may be unstable against one.", "The values with spin–orbit coupling rest on a further run, with no atom moved and the spins started along c. All the others leave it out.", "The hull is built from a list of measured and predicted phases of these elements, in the same method. Most of those were relaxed by a learned potential and then loosely by DFT, which in a few left the potential's cell as it was.", "In our tests the cohesive energies of 22 transition metals missed by 0.4 eV per atom on average, and a compound carries its elements' errors in proportion.", "A label such as O1 counts that element's sites, in the structure's order.", "Our list of phases has no other structure of this formula, so none was compared.", "r²SCAN leaves the 4f electron of trivalent Ce at the Fermi level, which can make an insulator a metal. A partly filled 4f shell has several states in r²SCAN, and a calculation can end in one that is up to 0.1 eV per atom above the lowest.", "Its gap is called direct or indirect in the zone of the magnetic cell, which is 4 times as large as the crystal's primitive cell and folds its bands.", "Beside the open 4f shell of trivalent Ce, Eu or Yb, the gap in r²SCAN usually opens at the 4f levels, and was 4 to 8 times too narrow in our tests on five oxides.", "r²SCAN can choose the wrong magnetic order, or give one to a crystal that really has none.", "The moment on Ce is the spin alone, without the orbital moment, which opposes the spin and is usually larger."], "caution": "Some of these results are doubtful; see the notes after them.", "values": {"formation_energy_eV_per_atom": -2.238, "energy_above_hull_meV_per_atom": 9, "cohesive_energy_eV_per_atom": 5.19, "band_gap_eV": 0.74, "gap_is_direct": true, "least_direct_gap_eV": 0.74, "density_g_per_cm3": 6.48, "volume_Å3_per_atom": 20.43, "magnetic_order": "antiferromagnetic", "kind_of_order_is_decided_in_this_method": false, "net_moment_μB_per_formula_unit": 0.0, "formation_energy_with_spin_orbit_eV_per_atom": -2.231, "band_gap_with_spin_orbit_eV": 0.7, "dimensions_of_bonding": 3, "is_polar": false, "nearest_neighbours_Å": {"Ce–O": 2.38, "Cu–Te": 2.67, "Li–Te": 2.67}, "neighbours": {"Li": "4 Te at 2.67 Å and 4 Cu at 2.95 Å [LiTe₄ tetrahedron, angles 103 to 113°]", "Ce": "4 O at 2.38 Å and 4 Te at 3.50 Å [CeO₄Te₄ square antiprism; 1 more Te at 4.19 Å]", "Cu": "4 Te at 2.67 Å and 4 Li at 2.95 Å [CuTe₄ tetrahedron, angles 103 to 113°]", "O1": "4 Ce at 2.38 Å", "O2": "4 Ce at 2.38 Å", "Te": "2 Li at 2.67 Å, 2 Cu at 2.67 Å and 4 Ce at 3.50 Å"}, "shortest_distances_of_other_pairs_Å": {"Ce–Ce": 3.74}, "lowest_mixture_of_other_formulas": [{"formula": "Ce2O2Te", "space_group": "I4/mmm", "share_of_atoms": 0.625, "formation_energy_eV_per_atom": -3.214, "structure_is_from": "the Materials Project"}, {"formula": "Li2Te", "space_group": "Fm-3m", "share_of_atoms": 0.188, "formation_energy_eV_per_atom": -1.196, "structure_is_from": "the Materials Project"}, {"formula": "Cu7Te4", "space_group": "P-3m1", "share_of_atoms": 0.172, "formation_energy_eV_per_atom": -0.081, "structure_is_from": "OQMD"}, {"formula": "Cu", "share_of_atoms": 0.016}], "energy_above_that_mixture_meV_per_atom": 9}, "structure": {"cell": {"a": 4.166, "c": 9.414}, "sites": [["Li", "1a", 0, 0, 0], ["Ce", "2g", 0, 0.5, 0.3778], ["Cu", "1b", 0.5, 0.5, 0], ["O", "1c", 0.5, 0.5, 0.5], ["O", "1d", 0, 0, 0.5], ["Te", "2g", 0, 0.5, 0.8229]], "relaxed_in": "r²SCAN", "before_relaxation": {"source": "a calculated one from the Open Quantum Materials Database", "space_group": "P-4m2", "cell": {"a": 4.193, "c": 9.508}, "sites": [["Li", "1a", 0, 0, 0], ["Ce", "2g", 0, 0.5, 0.3759], ["Cu", "1b", 0.5, 0.5, 0], ["O", "1c", 0.5, 0.5, 0.5], ["O", "1d", 0, 0, 0.5], ["Te", "2g", 0, 0.5, 0.8234]]}}, "notes_on_the_results": {"notes": ["Through its 4 Te, Li shares edges with 4 Ce and 4 Cu, and corners with 4 Li (Li–Te–Li 103°) and 8 Ce. Through its 4 O and 4 Te, Ce shares faces with 4 Ce, edges with 2 Li, 4 Ce and 2 Cu, and corners with 4 Li, 4 Ce and 4 Cu. Through its 4 Te, Cu shares edges with 4 Li and 4 Ce, and corners with 8 Ce and 4 Cu (Cu–Te–Cu 103°).", "The formation energy is relative to bcc Li, fcc Ce, fcc Cu, O₂ molecules and trigonal Te.", "The magnetic order is undecided, since the states that were compared may fill their orbitals differently."]}, "run_times": {"relaxation_and_ground_state": ["The learned potential PET-MAD, first guess at the structure, which DFT may not use (8 atoms): 11 s on 4 vCPUs (AMD EPYC).", "r²SCAN single point, 9 runs (spin-polarised): from 33 s (8 atoms, 64 k-points) to 2.9 min (8 atoms, 256 k-points) on 4 vCPUs, summing to 11 min.", "r²SCAN single point, 3 runs (32 atoms, spin-polarised): from 2.5 min (3×3×3 k-mesh, light settings) to 9.1 min (64 k-points) on 16 vCPUs (Intel Xeon), summing to 14 min.", "r²SCAN relaxation (8 atoms, 147 k-points, spin-polarised, 7 steps): 3.2 min on 4 vCPUs (Intel Xeon).", "r²SCAN relaxation (32 atoms, 36 k-points, spin-polarised, 8 steps): 12 min on 16 vCPUs (Intel Xeon).", "r²SCAN single point (8 atoms, 72 k-points, light settings): 7 s on 4 vCPUs (AMD EPYC).", "r²SCAN single point with band energies, 3 runs (32 atoms, spin-polarised): from 3.9 min (3×3×3 k-mesh, bands at 10 k-points) to 9.4 min (64 k-points, bands at 20 k-points) on 16 vCPUs, summing to 20 min.", "r²SCAN+SOC single point with band energies, with its SCF unconverged (32 atoms, 3×3×3 k-mesh, bands at 10 k-points): 22 min on 16 vCPUs (Intel Xeon).", "r²SCAN+SOC single point with band energies (32 atoms, 3×3×3 k-mesh, bands at 10 k-points): 47 min on 16 vCPUs (Intel Xeon).", "Together these used 31 vCPU-hours."]}}